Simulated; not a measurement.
{"formula": "ZnS", "space_group": "P6_3mc", "property": "point defect", "of": {"defect": "N on S's site", "site": ["S", "2a", 0, 0, 0.1871]}, "method": {"name": "HSE06 supercell at one k-point, with the atoms relaxed from where r²SCAN left them after a search in PBEsol, and corrected for its size, with r²SCAN's changes of energy in a larger supercell of 112 atoms", "program": "VASP 6.6.1, with our DFT code for the band gap and the permittivities, and pydefect 0.10.1 for the correction", "known_error": "Only two deep acceptors' levels were checked, which were 0.06 and 0.13 eV deeper than measured; those tests had no larger supercell and no relaxation in the hybrid."}, "notes": ["Only the nearest neighbours are listed, so longer bonds may be left out. An element's sites are numbered in the order in which the structure lists them.", "The remaining notes are on the crystal's structure and ground state.", "The gap in r²SCAN is typically 20 to 30% too narrow, by our tests."], "caution": "Some of these results are doubtful; see the notes after them.", "structure": {"cell": {"a": 3.809, "c": 12.466}, "sites": [["Zn", "2a", 0, 0, 0], ["Zn", "2b", "1/3", "2/3", 0.2499], ["S", "2a", 0, 0, 0.1871], ["S", "2b", "1/3", "2/3", 0.4375]], "relaxed_in": "r²SCAN", "starting_structure": "a measured one from the Crystallography Open Database"}, "values": {"host_band_gap_eV": 3.4, "stable_charges": [0, -1], "further_charges_may_be_stable": true, "transition_levels": [{"charges": "0/-1", "above_valence_band_eV": null, "below_conduction_band_eV": null}]}, "ground_state": {"method": "r²SCAN", "program": "our DFT code", "energy_above_hull_meV_per_atom": 0, "magnetic_order": "none"}, "notes_on_the_results": {"notes": ["Charges from +3 to −1 were calculated, in a supercell of 56 atoms whose images lie 10.1 Å apart. There, at one mean-value k-point, away from Γ, VASP relaxed 44 defect structures with PBEsol, and then, with r²SCAN, the best at each charge that the defect held. A relaxation stops, often at its first step in the second functional, once it is predicted to gain under 4 meV more in the first or 8 meV in the second, and that gain is counted. One that runs out of steps may have up to 50 meV left. The size correction (after Kumagai and Oba) uses a static permittivity of 8.4 to 8.6 by axis. Each of two sites of S had its own search through the charges. The numbers here are for the site S1, on which the defect costs least in PBEsol at a charge of −1.", "VASP then relaxed the perfect cell and five of the defect's structures in HSE06, on the same lattice. The perfect cell's atoms moved by up to 0.01 Å, which gained 0.00 eV, and the defect's structures were given the same moves beforehand. The valence-band top is the perfect cell's highest level, moved by r²SCAN's step from its k-point to the true top, and the gap of 3.4 eV is HSE06's by our DFT code.", "A carrier that is widely spread in r²SCAN isn't shown to be localised in the hybrid. In so small a cell its exchange with itself and the size correction then make its level too deep, so that isn't settled. In our tests such acceptors came out 0.15 to 0.35 eV deeper than measured.", "A charge of +1 isn't counted, since its last carriers may belong to the host, and stay near the defect only in so small a cell. But it may be a real state of the defect.", "With r²SCAN, VASP also relaxed the states that are stable or nearly so in a larger supercell, of 112 atoms whose images lie 13.2 Å apart, and corrected them likewise. That changed their energies by +0.30 eV at +3, +0.06 eV at +2, +0.10 eV at +1 and −0.01 eV at −1. HSE06 wasn't run in that cell, and its energies at those charges are given the same changes.", "As the Fermi level rises through the gap, the defect's charge seems to go from +1 to 0, then −1. (+1/0) isn't settled, and came out 0.15 eV above the valence-band top and 3.25 eV below the conduction-band bottom. (0/−1) isn't settled, and came out 0.29 eV above the valence-band top and 3.11 eV below the conduction-band bottom.", "Counting from the valence-band top, the study from r²SCAN's energies, in the same gap, has (+2/+1) at 0.01 eV; (+1/0) not settled; (0/−1) not settled. Not all of that study's levels are settled.", "At a charge of −1, it has 4 Zn at 1.96 Å, where S had 4 Zn at 2.33 Å. At a charge of 0, with one unpaired electron and 34% of the atoms' spin on one N, it has 4 Zn at 1.97 to 2.02 Å, where S had 4 Zn at 2.33 Å. At a charge of +1, it has 1 S at 1.81 Å and 3 Zn at 1.99 to 2.04 Å, where S had 4 Zn at 2.33 Å (of which 1 Zn is now 4.10 Å away), and lies 1.1 Å off the site, and one S atom has moved 1.0 Å towards the defect's site.", "At a charge of +3 it can rearrange, but the best such structure that was found misses being stable by 0.38 eV where it comes nearest: it has 1 S at 1.55 Å and 2 Zn at 2.02 to 2.12 Å, where S had 4 Zn at 2.33 Å (of which 2 Zn are now 3.43 to 4.09 Å away), and lies 1.3 Å off the site, and one S atom has moved 1.2 Å towards the defect's site.", "The defect's own relaxation in HSE06 gained 0.05 eV at +3, 0.07 eV at +2, 0.02 eV at +1, 0.03 eV at 0 and 0.00 eV at −1. At a charge of 0 the hybrid started from a structure that may spread the hole too far in so polar a crystal, so its level may be deeper.", "The following capture's numbers are only for information, and aren't settled, since its level isn't. At a charge of 0 the defect can capture an electron from the conduction-band bottom, which frees 3.11 eV. The atoms then move, by 1.3 amu^½ Å in mass-weighted distance, and give 0.25 eV to phonons, so the emission peaks at 2.86 eV. Of that relaxation, 0.13 eV is the correction for the cell's size, mostly for the ions' polarisation beyond it. The motion and its forces are only those within the cell. By the forces that set off that motion, the phonons' mean energy is 38 meV, and so the Huang–Rhys factor is 6.7. That makes the band 0.23 eV wide at half its height in the cold, and 0.29 eV at 300 K. The two states' parabolas cross 8.1 eV up, which is the classical barrier to capture without light. Any error in HSE06's gap passes into these energies.", "The levels on the other site are only for information, and are from r²SCAN's energies in the first supercell, counted from HSE06's valence-band top. On S2 it costs 0.01 eV more in mid-gap, and has (+2/−1) unsettled at 0.22 eV. So a lower state on another site may have been missed.", "HSE06 often makes so wide a gap too narrow, by a few tenths of an eV or, in the widest, by over 2 eV, so levels may lie further from one edge or both than is given, and one just inside the true gap may be missed.", "Another form of this crystal is 1 meV per atom lower, so this one may be unstable to a distortion that this supercell can't hold."]}, "run_times": {"this_property": ["Our DFT code, r²SCAN single point (8 atoms, 72 k-points): 7 s on 4 vCPUs (AMD EPYC).", "Our DFT code, HSE06 single point (8 atoms, 72 k-points): 16 s on 16 vCPUs (AMD EPYC).", "Our DFT code, r²SCAN single point with band energies (8 atoms, 192 k-points, bands at 4 k-points): 6 s on 4 vCPUs (AMD EPYC).", "Our DFT code, r²SCAN DFPT Γ-point phonons, permittivity and Born charges with their ground state (8 atoms, 147 k-points, further k-points of its own for the field's response): 23 s on 16 vCPUs (AMD EPYC).", "pydefect, finite-size charge corrections, 63 runs: 2 to 4 s each on 4 vCPUs, summing to 2.4 min.", "Its runs, timed or not, include those on the perfect crystal, and the semilocal search for the defect's structures."]}}